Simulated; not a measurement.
{"formula": "RuTa2O7F", "space_group": "Cmmm", "property": "dielectric response", "method": {"name": "r²SCAN finite displacements for the vibrations and the Born charges, by forces and Berry phases, and HSE06 perturbation theory for the electronic permittivity, at 0 K, in its magnetic order", "program": "dft", "known_error": "In our tests of this method on magnetic insulators in which HSE06 gave a value, most of them with a U, the electronic permittivity was typically 5% from the measured one (12 crystals, whose mean errors reached 10%), and the static one typically 7% (15, many measured at room temperature, whose mean errors reached 21%), but no tested crystal had a moment on a 4d or 5d metal."}, "notes": ["The indices and the reflectance, at normal incidence, hold well below the gap and above the vibrations, and the polarisability is by Clausius and Mossotti's relation. A single permittivity is a mean over directions, and the single index and the reflectance follow from the mean electronic permittivity. The principal indices are listed lowest first, and the birefringence is their spread.", "Tensors have x along a and y in the plane of a and b, and a Born tensor is that of the atom at its site's listed position, with a row for each direction of the field. An element's sites are numbered in the structure's order.", "The listed frequencies are harmonic, at Γ and transverse, with each degenerate set given once. Stability away from Γ wasn't calculated.", "The values leave out spin–orbit coupling.", "The remaining notes are on the crystal's structure and ground state.", "The magnetic orders were compared without spin–orbit coupling, which is strong on Ru, and can change which is lowest.", "r²SCAN can choose the wrong magnetic order, or give one to a crystal that really has none."], "caution": "Some of these results are doubtful; see the notes after them.", "values": {"static_permittivity": 113, "electronic_permittivity": 8.76, "ionic_permittivity": 104, "refractive_index": 2.96, "principal_refractive_indices": [2.203, 2.345, 3.99], "birefringence": 1.787, "reflectance_below_the_gap": 0.245, "electronic_polarisability_Å3_per_formula_unit": 22.2, "static_permittivity_tensor": [[33.9, 0, 0], [0, 23.5, 0], [0, 0, 280]], "electronic_permittivity_tensor": [[4.85, 0, 0], [0, 5.5, 0], [0, 0, 15.9]], "born_charges_e": [{"site": "Ru", "mean": 10.32, "tensor": [[4.71, 0, 0], [0, 8.43, 0], [0, 0, 17.82]]}, {"site": "Ta", "mean": 7.67, "tensor": [[7.13, 0, 0], [0, 6.29, 0], [0, 0, 9.59]]}, {"site": "O1", "mean": -5.18, "tensor": [[-0.57, 0, 0], [0, -0.89, 0], [0, 0, -14.09]]}, {"site": "O2", "mean": -3.47, "tensor": [[-1.45, 0, 0], [0, -1.25, 0], [0, 0, -7.7]]}, {"site": "O3", "mean": -2.96, "tensor": [[-3.66, -1.22, 0], [-0.91, -3.57, 0], [0, 0, -1.65]]}, {"site": "F", "mean": -1.72, "tensor": [[-0.88, 0, 0], [0, -3.37, 0], [0, 0, -0.9]]}], "infrared_active_frequencies_cm-1": [81, 148, 177, 178, 200, 222, 267, 276, 349, 404, 414, 443, 444, 519, 534, 575, 739], "permittivity_that_each_adds": [30.7, 5.95, 1.79, 43.1, 3.12, 10.1, 0.13, 0.55, 0.25, 0.35, 1.73, 1.21, 0.68, 0.72, 0.89, 2.4, 0.05], "other_optical_frequencies_cm-1": [72, 190, 204, 233, 274, 276, 304, 327, 508, 550, 574, 677, 831], "highest_polar_longitudinal_frequency_cm-1": 864}, "structure": {"cell": {"a": 6.441, "b": 10.538, "c": 3.794}, "sites": [["Ru", "2a", 0, 0, 0], ["Ta", "4i", 0, 0.3034, 0], ["O", "2d", 0, 0, 0.5], ["O", "4j", 0, 0.3201, 0.5], ["O", "8p", 0.1873, 0.1464, 0], ["F", "2b", 0.5, 0, 0]], "relaxed_in": "r²SCAN", "starting_structure": "a calculated one, made by putting other elements into a structure from the Materials Project or the Crystallography Open Database and relaxing it with the learned potential PET-OMat"}, "ground_state": {"method": "r²SCAN", "program": "dft", "energy_above_hull_meV_per_atom": 15, "magnetic_order": "antiferromagnetic"}, "notes_on_the_results": {"notes": ["For one entry of the Born tensor of the site Ru, r²SCAN gives 17.82 e and HSE06 gives 22.80 e. So large a difference is rare in our runs, and either calculation's Born charges may be far off, as may any figure that rests on them.", "Perturbation theory here doesn't take r²SCAN with spin, so the electronic permittivity is HSE06's, on the same structure. The DFT code puts the error of ε∞ from its k-points at 0.22, or 2.5% of its mean, which is within the 5% that we allow.", "Of the 104 that the ions add to the mean permittivity, 43.1 comes from the vibration at 178 cm⁻¹ (kinetic energy 45% O, 35% F and 16% Ta), 30.7 from that at 81 cm⁻¹ (78% Ru and 21% Ta) and 10.1 from that at 222 cm⁻¹ (58% F and 41% O). The polar vibrations' mean frequency, weighted by what each adds and taken over inverse squares, is 124 cm⁻¹.", "The lowest optical vibration's kinetic energy is 98% Ta, and the highest one's 100% O.", "Where the gap without exact exchange is narrow or closed, as it is here, HSE06's electronic permittivity can be far off.", "Whether it has a gap depends on its magnetic state, since it is a metal in at least one other that was tried.", "The structure's symmetry forbids piezoelectricity.", "For comparison, the crystal was relaxed again and calculated wholly in PBEsol, with a U of 3.5 eV on Ru. Its volume there is 0.2% smaller. Its gap on the k-mesh is then 0.99 eV. That gives a mean electronic permittivity of 11.17 and a static one of 50.6, with the lowest vibration at 74 cm⁻¹. That relaxation, and any run in PBEsol with phonons or Berry phases, count in this record's times, but not in its values.", "The remaining notes are on the crystal's structure and ground state.", "Without a U, the gap in r²SCAN of a compound with moments on an open d shell can be several times too narrow."]}, "run_times": {"this_property": ["r²SCAN finite-difference Γ-point phonons with their ground state (22 atoms, 144 k-points, spin-polarised): 8.5 min on 16 vCPUs (Intel Xeon).", "r²SCAN single point with Berry-phase polarisation, 17 runs (22 atoms, 6×6×6 k-mesh, spin-polarised): 22 s to 2.0 min each on 16 vCPUs (Intel Xeon), summing to 18 min.", "HSE06 single point (22 atoms, 32 k-points, spin-polarised): 43 s on 16 vCPUs (Intel Xeon).", "HSE06 DFPT permittivity and Born charges with their ground state (22 atoms, 32 k-points, 192-point k-mesh for the field's response in a reduced basis, 2×2×2 k-mesh for the exact exchange in that response, spin-polarised): 93 min on 32 vCPUs (Intel Xeon).", "PBEsol+U single point, 2 runs (22 atoms, spin-polarised): 12 s (45 k-points) and 24 s (144 k-points) on 4 vCPUs (AMD EPYC).", "PBEsol+U relaxation (22 atoms, 45 k-points, spin-polarised, 5 steps): 10 s on 16 vCPUs (AMD EPYC).", "PBEsol+U single point with band energies, 2 runs (22 atoms, 144 k-points, spin-polarised): 11 s (bands at 13 k-points) and 21 s (bands at 102 k-points) on 16 vCPUs (AMD EPYC).", "PBEsol+U DFPT Γ-point phonons, permittivity and Born charges with their ground state (22 atoms, 96 k-points, further k-points of its own for the field's response, spin-polarised): 2.8 min on 16 vCPUs (Intel Xeon).", "Together these used 58 vCPU-hours."]}}